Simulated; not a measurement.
{"formula": "WCo3", "space_group": "P-6m2", "property": "dilute substitutional solute", "of": {"solute": "Cu"}, "method": {"name": "r²SCAN supercell, relaxed in a fixed cell and corrected for its strain", "program": "dft", "known_error": "In pure non-magnetic metals, plain r²SCAN missed 22 measured heats of solution by 0.13 eV on average and up to 0.5, 32 changes of volume by 0.6 Å³ and up to 3.8, with transition metals' the worst, and 18 bindings with a vacancy by 0.07 eV and up to 0.2, and all three heats at saturation were 0.3 to 0.7 eV too high; no compound was checked; no magnet was checked in this functional."}, "notes": ["One atom of Cu took the place of one of W or Co in an antiferromagnetic supercell of 104 atoms that repeats every 9.5 Å, and the atoms were relaxed in the fixed cell. Each of three unlike sites was calculated.", "No site between the atoms was calculated. Each relaxation kept its starting symmetry, so a lower form with less would have been missed. Zero-point motion and the entropy of vibrations are left out.", "An element's sites are numbered in the order in which the structure lists them.", "The values leave out spin–orbit coupling.", "The remaining notes are on the crystal's structure and ground state.", "r²SCAN can give a metal moments that are too large, or that the real one lacks, and can choose the wrong order."], "caution": "Some of these results are doubtful; see the notes after them.", "values": {"replaces": "W", "heat_of_solution_from_its_element_eV": -1.12, "chemical_potential_of_the_replaced_atom_for_that_heat_from_its_element_eV": 0.0, "heat_of_solution_at_saturation_eV": -1.12, "change_of_volume_Å3_per_solute_atom": -5.0}, "structure": {"cell": {"a": 2.624, "c": 8.227}, "sites": [["W", "1a", 0, 0, 0], ["Co", "1b", 0, 0, 0.5], ["Co", "2h", "1/3", "2/3", 0.2674]], "relaxed_in": "r²SCAN", "starting_structure": "an ordered model of a disordered alloy, made by putting other elements into a structure from the Materials Project or the Crystallography Open Database and relaxing it with the learned potential PET-OMat"}, "ground_state": {"method": "r²SCAN", "program": "dft", "energy_above_hull_meV_per_atom": 305, "magnetic_order": "antiferromagnetic"}, "notes_on_the_results": {"notes": ["Another defect let the crystal relax to a form that is 4 meV per atom lower, so the crystal may be unstable, though in a metal so small a gain may come from the sampling of k-points.", "Its heat of solution on W is −1.12 eV, counted from fcc Cu (space group Fm-3m), so dissolving it gives off heat. That is for the growth of the host that favours the solute most, with a chemical potential, counted from the element at 0 K, of 0.00 eV for W, in equilibrium with elemental Co. It would be 0.09 eV on Co2 and 0.23 eV on Co1, in the growth that favours each. None of the compounds of Cu that were calculated would form first in that growth, so the heat at saturation is the same. With little or no cost even then, it may dissolve far beyond the dilute limit, or form a compound that isn't listed. The host lies 305 meV per atom above its competing phases, which set the chemical potentials. Its own atoms' are on average that much higher, and one element's may be several times that, which would shift the heats.", "Relaxing moves the nearest atoms: 6 W by 0.06 Å inwards on average; 6 Co by 0.08 Å inwards on average. By the cell's stress and the host's bulk modulus, each atom of Cu would shrink the crystal by 5.0 Å³, or 40% of a mean atom's volume. The Cu has next to no moment.", "The remaining notes are on the crystal's structure and ground state.", "Another structure of this formula, a measured one (COD 1524836) in space group P6_3/mmc, lies 217 meV per atom below the crystal."]}, "run_times": {"this_property": ["Choice of a supercell: 2 s on 16 vCPUs (Intel Xeon).", "r²SCAN single point, 9 runs (spin-polarised): from 80 s (8 atoms, 1,404 k-points) to 6.5 min (104 atoms, 18 k-points) on 16 vCPUs (AMD EPYC), summing to 40 min.", "r²SCAN single point, 3 runs (104 atoms, 108 k-points, spin-polarised): 34 to 39 min each on 32 vCPUs (Intel Xeon), summing to 1.9 h.", "r²SCAN relaxation in a fixed cell, 6 runs (104 atoms, 18 k-points, spin-polarised): from 7.9 min (5 steps) to 16 min (10 steps) on 16 vCPUs (AMD EPYC), summing to 65 min.", "Together these used 87 vCPU-hours.", "Its runs, timed or not, include those on the perfect crystal, but not any shared ones behind its elements' energies and its competing phases."]}}